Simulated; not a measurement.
{"formula": "CsDyS2", "space_group": "P6_3/mmc", "property": "Seebeck coefficient against doping and temperature", "of": {"carriers": "holes"}, "method": {"name": "Boltzmann equation at a constant relaxation time, on r²SCAN's bands with spin–orbit coupling and without rVV10", "program": "VASP 6.6.1 and BoltzTraP2 26.3.1", "known_error": "In our only tests with gaps over 1 eV in r²SCAN, on three oxides and TiCoSb, whose gaps reach 2.2 eV, it fell short of all 14 measured coefficients, typically by a third. Our checks add no k-points between the lines that a note describes, so a value can occasionally be off by several times what they show, above all where many bands cross near an edge, as in a supercell."}, "notes": ["The bands are VASP's, with its own PAW files, since our DFT code can't give spin–orbit coupling with the PAW files that we made to hold 4f in the core. So their gap without the coupling can differ from the ground state's.", "Each mass is that of one parabolic band with as many holes and the same conductivity or Seebeck coefficient.", "The values without an axis are for grains of all orientations side by side.", "While one sign of carrier conducts, the coefficient depends on how the relaxation time changes with energy, and not on its length. The second set of values has scattering in proportion to the density of states, which in doped crystals missed measurements by more, nearly always falling short, and sometimes had the wrong sign.", "Doping only moves the Fermi level in the static crystal's bands, which is crude at 10²¹ per cm³. Phonon drag and polarons are left out, and whether the crystal can be so doped or so heated isn't calculated.", "The remaining notes are on the crystal's structure and ground state.", "Dy is calculated as trivalent, with its 4f electrons held in the core, so their moment and levels are left out. Its PAW file is pslibrary's, regenerated with an added f projector that was set by agreement with VASP.", "The gap in r²SCAN+rVV10 is usually too narrow, but the 4f levels that are left out, above all Pr's and Tb's, can really lie inside a wide gap, and make the real one narrower still."], "caution": "Some of these results are doubtful; see the notes after them.", "structure": {"cell": {"a": 4.051, "c": 16.008}, "sites": [["Cs", "2c", "1/3", "2/3", 0.25], ["Dy", "2a", 0, 0, 0], ["S", "4f", "1/3", "2/3", 0.5916]], "relaxed_in": "r²SCAN+rVV10", "starting_structure": "a calculated one from the Materials Project"}, "values": {"net_doping_per_cm3": [1e+18, 1e+19, 1e+20, 1e+21], "seebeck_coefficient_microvolt_per_K": {"300 K": [576, 379, 191, 67], "600 K": [681, 483, 290, 129], "900 K": [750, 552, 356, 180]}, "seebeck_coefficient_with_scattering_by_density_of_states_microvolt_per_K": {"300 K": [528, 331, 140, 19], "600 K": [614, 416, 221, 61], "900 K": [674, 476, 280, 107]}, "seebeck_coefficient_by_axis_microvolt_per_K": {"a": {"300 K": [573, 375, 187, 65], "600 K": [677, 479, 286, 127], "900 K": [748, 550, 354, 180]}, "c": {"300 K": [680, 482, 277, null], "600 K": [null, null, null, null], "900 K": [null, null, null, null]}}, "conductivity_over_relaxation_time_1e18_per_ohm_m_s": {"300 K": [0.022, 0.22, 2.1, 14], "600 K": [0.017, 0.17, 1.6, 13], "900 K": [0.014, 0.14, 1.3, 12]}, "conductivity_over_relaxation_time_by_axis_1e18_per_ohm_m_s": {"a": {"300 K": [0.033, 0.32, 3.0, 20], "600 K": [0.024, 0.23, 2.3, 18], "900 K": [0.019, 0.19, 1.8, 16]}, "c": {"300 K": [0.0023, 0.024, 0.28, null], "600 K": [null, null, null, null], "900 K": [null, null, null, null]}}, "fermi_level_below_the_valence_band_top_eV": {"300 K": [-0.11, -0.05, 0.01, 0.14], "600 K": [-0.29, -0.17, -0.05, 0.12], "900 K": [-0.49, -0.31, -0.13, 0.08]}, "conductivity_mass_in_electron_masses": {"300 K": [1.3, 1.3, 1.4, 2.0], "600 K": [1.7, 1.7, 1.7, 2.2], "900 K": [2.1, 2.1, 2.1, 2.4]}, "seebeck_mass_in_electron_masses": {"300 K": [1.9, 1.9, 1.9, 2.3], "600 K": [2.1, 2.1, 2.2, 2.5], "900 K": [2.4, 2.4, 2.5, 2.7]}, "highest_power_factor_over_relaxation_time_1e10_W_per_m_K2_s": {"300 K": 7.9, "600 K": 21, "900 K": 38}, "doping_at_that_power_factor_per_cm3": {"300 K": 2e+20, "600 K": 9e+20, "900 K": 1e+21}, "seebeck_coefficient_at_that_power_factor_microvolt_per_K": {"300 K": 150, "600 K": 135, "900 K": 180}, "gap_of_these_bands_eV": 2.49}, "ground_state": {"method": "r²SCAN+rVV10", "program": "our DFT code", "energy_above_hull_meV_per_atom": 0, "magnetic_order_without_4f_moments": "none"}, "notes_on_the_results": {"notes": ["The bands have a gap of 2.49 eV, against a gap of 2.55 eV without spin–orbit coupling. The 4f electrons of Dy are held in the core. That leaves out their moments, which would scatter the carriers, and their levels, which may lie in the gap and trap them.", "The sums count the calculated bands' states within 1.2 eV of the band edges, with BoltzTraP2's limit on the Fermi function's argument (fd._FD_XMAX) set to 60. For the second set, our script finds the mean squared velocity at each energy in bins of 0.005 meV, on up to eight randomly shifted k-meshes.", "BoltzTraP2 interpolated the bands from 170 k-points that symmetry leaves distinct, and misses further points near the edges by about 3 meV. The crystal's lattice planes lie up to 16.0 Å apart, so each k-point near a band edge was put on a line of 12 across the zone, at right angles to those planes. As a check, the sums were repeated with lines of half as many, and with a Fourier series that is smoother from one line to the next, each time with other random shifts. That changes the given tables of Seebeck coefficients and conductivities by 4% or less, with a coefficient's size taken as at least 86 μV/K and at most 500. Any that it changes by over 5%, or doesn't give, is null, as is an axis's coefficient wherever its conductivity is. So is any mass or power factor that rests on one, or itself changes by over 10%, or whose best doping isn't settled.", "The highest power factor is sought among the dopings of 10¹⁷ to 10²¹ per cm³ that give the coefficient the carriers' own sign, and leave the Fermi level within 0.5 eV of the gap. At 900 K it is still rising at one of those limits."]}, "run_times": {"this_property": ["VASP, r²SCAN single point, 2 runs (8 atoms): 49 s (50 k-points, light settings) and 88 s (128 k-points) on 4 vCPUs.", "VASP, r²SCAN single point with band energies (8 atoms, 72 k-points, bands at 54 k-points): 2.8 min on 4 vCPUs (Intel Xeon).", "VASP, r²SCAN+SOC single point with band energies, 4 runs (8 atoms, 72 k-points): from 4.5 min (bands at 12 k-points) to 16 min (bands at 109 k-points) on 16 vCPUs (AMD EPYC), summing to 36 min.", "BoltzTraP2, band interpolation and Boltzmann transport, 3 runs (8 atoms, 8 bands): from 22 s (119 irreducible k-points) to 26 s (170 irreducible k-points) on 4 vCPUs (AMD EPYC), summing to 70 s.", "Together these used 10 vCPU-hours."]}}